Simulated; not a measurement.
{"formula": "Zn2Sn2Sb3As", "space_group": "C2", "property": "surface energy and band edges", "of": {"face": "(0 0 1)", "terminations": ["half a plane of Zn, with Sb at 0.81 Å beneath it as cut", "half a plane of Zn, with Sb at 0.41 Å beneath it as cut"]}, "method": {"name": "r²SCAN+rVV10 on a slab, with HSE06 for the band edges that are marked so", "program": "dft", "known_error": "We haven't tested such a face's values against measurement."}, "notes": ["The surface stress is rough: in our test on one face of a metal, it went from 0.8 to 1.9 N/m with the mesh and the thickness.", "The cut leaves half of one plane on each side, and a face that ends in a whole plane can have very different values.", "The cut breaks 5.9 Zn–Sb (2.62 to 2.65 Å), 2.3 Sn–Sb (2.83 Å) and 1.2 Zn–As (2.46 Å) bonds per nm², for the two new faces together.", "The slab's two sides differ, so its energy and stress are their means, and any pair of numbers is in the order of the terminations.", "The slab is bare and stoichiometric. A learned potential (PET-OMat) chose its cut and starting positions, from which r²SCAN+rVV10 relaxed it, with its middle held. A reconstruction may have been missed.", "The remaining notes are on the crystal's structure and ground state.", "With spin–orbit coupling a gap in r²SCAN+rVV10 is usually too narrow, so it needn't be nearer the real one than the gap without."], "caution": "Some of these results are doubtful; see the notes after them.", "structure": {"cell": {"a": 13.814, "b": 6.173, "c": 6.169, "beta": 116.41}, "sites": [["Zn", "4c", 0.1188, 0, 0.8542], ["Sn", "4c", 0.1221, 0.5256, 0.3826], ["Sb", "2a", 0, 0.2395, 0], ["Sb", "4c", 0.2496, 0.2633, 0.7794], ["As", "2b", 0, 0.7847, 0.5]], "relaxed_in": "r²SCAN+rVV10", "starting_structure": "a calculated one from the Open Quantum Materials Database", "slab": {"atoms": 64, "thickness_A": 22.1, "surface_cell": {"a": 6.17, "b": 13.81, "gamma": 90.0}}}, "values": {"mean_surface_energy_J_per_m2": 0.74, "ionisation_energy_eV": null, "electron_affinity_eV": null, "mean_tensile_surface_stress_averaged_over_directions_N_per_m": 1.2, "outer_atoms_move_out_from_slab_middle_A": [{"Zn": -1.02}, {"Zn": -0.98}]}, "ground_state": {"method": "r²SCAN+rVV10", "program": "dft", "energy_above_hull_meV_per_atom": 11, "magnetic_order": "none"}, "notes_on_the_results": {"notes": ["Once relaxed, the slab seems to have an electric field inside, which tilts its levels from one face to the other. So its levels are unreliable, and aren't given as values.", "Relaxing moves Sb atoms by up to 1.3 Å, so the values are of a face that has rearranged, and may no longer end as it was cut.", "The slab has no gap, because its faces have states of their own or charge passes between them. Moments or a larger reconstruction could open a gap and lower the energy.", "The values leave out spin–orbit coupling, which takes the crystal's gap from 0.14 to 0.00 eV, and can move both band edges. If it inverts the bands, the real face may have states that cross the gap.", "Another cut of this face gives 0.71 J/m², as the mean of its two sides.", "Another cut of this face gives 0.67 J/m².", "The remaining notes are on the crystal's structure and ground state.", "In r²SCAN+rVV10, a gap as narrow as this crystal's is often half the real one, or less."]}, "run_times": {"this_property": ["The learned potential PET-OMat, first guess at the structure, which DFT may not use (8 atoms): 8 s on 4 vCPUs (AMD EPYC).", "The learned potential PET-OMat, screening and relaxations of candidate slabs, 4 runs (at most 128 atoms): from 42 s (1 face) to 3.1 min (15 faces) on 16 vCPUs, summing to 6.2 min.", "r²SCAN+rVV10 single point, 34 runs: from 15 s (16 atoms, 90 k-points) to 4.7 min (64 atoms, 36 k-points, cell with vacuum) on 16 vCPUs (AMD EPYC), summing to 46 min.", "r²SCAN+rVV10 single point, 4 runs (8 atoms): from 25 s (140 k-points) to 32 s (160 k-points) on 4 vCPUs (AMD EPYC), summing to 1.8 min.", "r²SCAN+rVV10 relaxation in a fixed cell, 13 runs (cell with vacuum): from 36 s (24 atoms, 12 k-points, 6 steps) to 5.5 min (64 atoms, 18 k-points, 8 steps) on 16 vCPUs (AMD EPYC), summing to 24 min.", "HSE06 single point with band energies, 2 runs (8 atoms, 75 k-points): 42 s (bands at 5 k-points) and 48 s (bands at 3 k-points) on 16 vCPUs (AMD EPYC).", "r²SCAN+rVV10 single point with band energies (8 atoms, 75 k-points, bands at 1 k-point): 12 s on 4 vCPUs (AMD EPYC).", "r²SCAN+rVV10 single point with band energies, 2 runs (64 atoms, 15 k-points, bands at 14 k-points, cell with vacuum): 2.5 to 3.0 min each on 16 vCPUs (AMD EPYC).", "HSE06 single point, 5 runs (cell with vacuum): from 1.7 min (24 atoms, 12 k-points) to 10 min (48 atoms, 8 k-points) on 16 vCPUs (AMD EPYC), summing to 23 min.", "Together these used 28 vCPU-hours.", "These runs were for 8 cuts of its faces together."]}}